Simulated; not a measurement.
{"formula": "TiOCl", "space_group": "Pmmn", "property": "relaxed structure and ground state", "method": {"name": "r²SCAN+D4", "program": "dft", "in_general": "The crystal is relaxed with density functional theory in a plane-wave PAW code, using r²SCAN+D4, with spin. That is r²SCAN, a meta-GGA functional, with the D4 correction for dispersion forces. DFT starts from a learned potential's guess (PET-MAD or PET-OMat) where that lies near the starting structure, and from the starting structure too where the guess goes far. A few collinear magnetic orders are tried wherever a moment survives, and the relaxation keeps the starting symmetry unless such an order lowers it. All this is at 0 K, for perfectly ordered crystals, without zero-point energy, spin–orbit coupling or a Hubbard U. D4 adds an attraction between pairs of atoms, whose strength goes by their elements, their numbers of neighbours and their estimated charges, and a term for triples. For many elements the pairs' strength can change abruptly with the number of neighbours, which put steps of up to 40 meV per atom in the energies of their measured crystals as we scaled the cells. Such steps turned up with Be, Na, Mg, K, Ca, Cr, Mn, Fe, Co, Ni, Rb, Sr, Tc, Ru, Pd, In, Sn, Cs, Ba, Eu, Re, Os, Tl and Pb, though seldom with some of them. Smaller ones, of up to about 7 meV per atom, also turned up with some of the other elements, most often Mo and W."}, "values": {"volume_Å3_per_atom": 17.11, "density_g_per_cm3": 3.21, "formation_energy_eV_per_atom": -2.676, "band_gap_eV": 0.34, "least_direct_gap_eV": 0.34, "magnetic_order": "antiferromagnetic", "net_spin_moment_μB_per_formula_unit": 0.0, "largest_atomic_spin_moment_μB": 0.64}, "structure": {"origin_choice": 2, "cell": {"a": 3.365, "b": 3.763, "c": 8.106}, "sites": [["Ti", "2a", 0.25, 0.25, 0.1192], ["O", "2b", 0.25, 0.75, 0.0564], ["Cl", "2b", 0.25, 0.75, 0.6699]], "relaxed_in": "r²SCAN+D4", "starting_structure": "a measured one from the Crystallography Open Database", "before_relaxation": {"space_group": "Pmmn", "origin_choice": 2, "cell": {"a": 3.361, "b": 3.786, "c": 8.045}, "sites": [["Ti", "2a", 0.25, 0.25, 0.1193], ["O", "2b", 0.25, 0.75, 0.0554], ["Cl", "2b", 0.25, 0.75, 0.668]]}}, "measured": ["Measured at an unlisted temperature: a = 3.361 Å, b = 3.786 Å and c = 8.045 Å (Zhurnal Neorganicheskoi Khimii 35, 1945, 1990; COD 1534961). The relaxed volume is 0.3% larger. In the measured cell, the relaxed fractional coordinates put every atom within 0.02 Å of its measured place."], "notes_on_the_results": {"notes": ["Relaxed TiOCl: space group Pmmn, 6 atoms in the primitive cell, 17.11 Å³ per atom, 3.21 g/cm³", "Neighbours: Ti has 4 O (2 at 1.95 and 2 at 2.20 Å, the nearest two 150° apart) and 2 Cl at 2.40 Å [TiO₄Cl₂ octahedron, uneven bonds, angles 80 to 101°]. O has 4 Ti (2 at 1.95 and 2 at 2.20 Å, the nearest two 150° apart). Cl has 2 Ti at 2.40 Å (89° apart). The shortest Ti–Ti distance is 3.18 Å.", "The strongest bonds, judged by their lengths, form layers, and the shortest contact between those is Cl–Cl at 3.74 Å.", "DFT ends in this structure both from the starting structure and from a learned potential's guess.", "Formation energy: −2.676 eV per atom, from ω-Ti (space group P6/mmm; r²SCAN+D4 puts this form 18 meV per atom lower than hcp Ti), O₂ molecules and Cl₂ molecules.", "Magnetism: antiferromagnetic, with no net moment. Spins are opposed in half of the Ti–Ti pairs at 3.18 Å and in all at 3.37 Å. The spins form alternating (102) layers, 2.6 Å apart. The pairs that O bridges at over 140° are Ti–O–Ti at 3.76 Å (150°), all parallel. The moments within atomic spheres, whose radii are about 0.4 of each atom's shortest bond and so grow with it, are Ti ±0.64 μB.", "This is the lowest state found from ten collinear starts. On the structure relaxed from parallel spins, rougher runs with fewer k-points give the states these energies in meV per Ti, by the share of Ti–Ti pairs that are opposed: this order (half at 3.17 Å, all at 3.46 Å, none at 3.76 Å and half at 6.60 Å), −12.5; half at 3.17 Å, all at 3.46 Å, half at 3.76 Å and half at 6.60 Å, −11.8; half at 3.17 Å, all at 3.46 Å, all at 3.76 Å and half at 6.60 Å, −11.2; 1/4 at 3.17 Å, half at 3.46 Å, half at 3.76 Å and 3/4 at 6.60 Å, −5.4; parallel, 0. With each relaxed and with the full k-points, this state lies 25 meV per Ti below parallel spins. The list leaves out further states, from +0.1 up. In the list, the state at 0 is a metal.", "Band gap (r²SCAN+D4): 0.34 eV, direct. That is in the zone of the magnetic cell, which is twice as large as the crystal's primitive cell and folds its bands."]}, "run_times": {"this_calculation": ["r²SCAN+D4 single point, 25 runs: from 4 s (6 atoms, 180 k-points, light settings) to 20 s (12 atoms, 96 k-points, spin-polarised, light settings) on 4 vCPUs, summing to 3.9 min.", "r²SCAN+D4 single point, 2 runs (24 atoms, spin-polarised, light settings): 10 s (54 k-points) and 19 s (48 k-points) on 16 vCPUs (AMD EPYC).", "r²SCAN+D4 relaxation, 14 runs (spin-polarised): from 7 s (12 atoms, 192 k-points, 2 steps) to 71 s (12 atoms, 192 k-points, 15 steps) on 16 vCPUs, summing to 5.0 min.", "r²SCAN+D4 relaxation (6 atoms, 144 k-points, spin-polarised, 5 steps): 25 s on 4 vCPUs (Intel Xeon).", "r²SCAN+D4 single point (6 atoms, 180 k-points, spin-polarised, light settings): 31 s on 4 vCPUs (Intel Xeon).", "r²SCAN+D4 single point with band energies, 2 runs (12 atoms, 440 k-points, spin-polarised): 10 s (bands at 21 k-points) and 16 s (bands at 191 k-points) on 16 vCPUs (AMD EPYC).", "Together these used 1.9 vCPU-hours."]}}